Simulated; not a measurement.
{"formula": "In6WO12", "space_group": "R-3", "property": "core-level shift in X-ray photoemission", "of": {"line": "W 4f", "reference": "tungsten, in space group 229"}, "method": {"name": "r²SCAN without spin–orbit coupling, with a core electron taken out of one atom in a supercell of 57 atoms, and the valence electrons relaxed (ΔSCF). Our own script subtracts the reference crystal's result", "program": "VASP 6.6.1, with our DFT code and pydefect 0.10.1 for a charged supercell's images", "known_error": "In our tests on 16 lines of oxides with a gap, 11 shifts were 0.4 to 1.5 eV above the measured ones, by 1.1 on average, and the others, which were Ti's and those of the narrow-gap Bi₂O₂Se, were up to 0.8 below them."}, "notes": ["The hole leaves the supercell charged. The screening part includes a correction of +0.48 eV for its periodic images, with the electrons' permittivity of 4.6 to 4.9 that our DFT code gives in r²SCAN.", "Counted from the valence band's top, as the known error's measurements of such crystals are too, a shift tells as much of that top as of the atom's charge. Counted from the Fermi level, as most spectra are, the line would lie higher by up to that top's real distance from the conduction band. The top is r²SCAN's, whose error differs between kinds of state, so a small shift between two crystals with unlike tops may be the functional's.", "A positive shift is a higher binding energy than the reference's. The initial-state part is from the level's depth in the ground state, and the screening part is positive where the hole is screened less well than in the reference. Satellites, vibrations and surfaces are left out.", "The level's depth is from the crystal's own cell, and the screening part from two runs of the supercell with the same settings, with the hole and without. There the hole's atom is a species of its own, and the others may have softer PAW files.", "The reference was calculated at its measured structure.", "The remaining notes are on the crystal's structure and ground state.", "The gap in r²SCAN is typically 20 to 30% too narrow, by our tests."], "values": {"binding_energy_from_the_valence_band_top_eV": 32.89, "binding_energy_shift_eV": 1.49, "initial_state_part_eV": 0.23, "screening_part_eV": 1.26, "counted_from": "the valence band's top", "reference_counted_from": "the Fermi level"}, "structure": {"cell": {"a": 9.517, "c": 8.951}, "sites": [["In", "18f", 0.0331, 0.2492, 0.6442], ["W", "3a", 0, 0, 0], ["O", "18f", 0.0167, 0.1766, 0.8813], ["O", "18f", 0.0193, 0.2186, 0.3945]], "relaxed_in": "r²SCAN", "starting_structure": "a measured one from the Crystallography Open Database"}, "ground_state": {"method": "r²SCAN", "program": "our DFT code", "energy_above_hull_meV_per_atom": 7, "magnetic_order": "none"}, "run_times": {"this_property": ["Our DFT code, r²SCAN DFPT permittivity and Born charges with their ground state (19 atoms, 100 k-points, 100-point k-mesh for the density and further k-points of its own for the field's response): 53 s on 16 vCPUs (Intel Xeon).", "pydefect, image-charge correction: 2 s on 4 vCPUs (AMD EPYC).", "Its runs, timed or not, include those on its reference."]}}